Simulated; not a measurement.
{"title": "A matched pair for the selective deposition of Mo: Mo(cht)(CO)₃, with BuSH as the inhibitor, on W(110) and on Si₃N₄", "precursor": "Mo(cht)(CO)₃ [tricarbonyl(cycloheptatriene)molybdenum]", "inhibitor": "BuSH [butanethiol]", "co-reactant": "H₂ [hydrogen]", "series": ["Selective deposition: each precursor, after BuSH [butanethiol], on two surfaces. The first is bare W(110), and the second is amorphous Si₃N₄ with 4.3 NH₂ and 4.3 NH per nm²", "Selective deposition: Mo(cht)(CO)₃ [tricarbonyl(cycloheptatriene)molybdenum], after each inhibitor, on two surfaces. The first is bare W(110), and the second is amorphous Si₃N₄ with 4.3 NH₂ and 4.3 NH per nm²"], "method": "Plane-wave PAW DFT, on periodic slabs. Learned potentials quenched any glass and proposed the poses and paths, and r²SCAN+rVV10 refined the lowest, so it gives the structures, bond lengths and charges. The other functionals' energies are single points on those structures, with hybrids only where the slab has a gap. A lower pose or path may exist, and only a few sorts of first reaction were searched. On a layer those were up to three sorts at what is left of the surface, and one attack on the inhibitor.", "known_errors": "Such calculations failed our test of whether they predict a measured selectivity. A kinetic rule, which we fixed beforehand, turned their energies into a call of growth on one surface, on the other, or with no selectivity. It was right for 22 of 50 published cases (44%), where always saying “no selectivity” is right for 25. Of the 25 selective cases it got 6 and had 3 backwards, and it called 9 of the other 25 selective. Where all the functionals agreed it was right for 19 of 38. On 24 further cases it got 11, as does that same guess. This tests the slabs, the energies and that rule together, and says nothing of any one energy's accuracy. The simpler comparisons of rates that are given here weren't tested themselves, and neither they nor the methods' agreement should be read as a forecast of whether or where a film grows. Each surface is one small, ideal patch, which is taken to stay as it is. A rate is that of the most reactive site that was found, however scarce, so a face with few such sites can seem as reactive as one with many. Steps, grain boundaries, dirt, later reactions, the precursor's decomposition in the gas and the growth of nuclei are left out, so a ratio of first steps' rates isn't a film's selectivity. This method's transition states missed our check against measurements: r²SCAN+rVV10 put 18 of 19, mostly of small molecules on silicon and metals, lower against the gas than experiments do, and was off by 0.38 eV on average (76% of their mean size, or 3.7 decades in a rate at 250 °C), and rev-vdW-DF2 by 0.30 eV (59%). A second check judged r²SCAN+rVV10's mean errors by pass marks that we fixed beforehand. Its measurements are mostly of small molecules, and its desorptions mostly of weakly bound ones, near 200 K. The 55 free-energy barriers to desorption from metals were 22% off, mostly too high, which passes, but is no better than guessing one value for all (rev-vdW-DF2 was 30% off, mostly too low, and misses). Without Au and Ag r²SCAN+rVV10's error is 32%, which would miss. The 31 on bare oxides and graphite were 18% off, which passes (rev-vdW-DF2 was 29% off, and misses). The 20 prefactors of desorption were 1.5 decades off, mostly too high, which only just passes, but is no better than guessing one value for all. The 16 free-energy barriers to a first reaction on metals were 26% off, mostly too low, which misses (rev-vdW-DF2 was 26% off, mostly too low, and misses). The 14 free-energy barriers to a layer's decomposition on metals were 51% off, mostly too high, which misses, and is no better than guessing one value for all (rev-vdW-DF2 was 50% off, and misses). The worst was four times too high, in a perfect layer that left its fragments no free site, and 3 more layers gave no value. The 10 chances that a precursor reacts at a collision were 4.2 decades off, too high in 8, which misses, and is no better than guessing one value for all (rev-vdW-DF2 was 4.0 decades off, too high in 8, and misses). About half of those references are our estimates from the dose that saturates a face, whereas the calculation is for its best site. The 12 chances that H₂ or CH₄ reacts at a collision with a metal were 1.6 decades off, too high in 12, which passes (rev-vdW-DF2 was 1.0 decades off, too high in 10, and passes). The 43 full layers' densities were 27% off, which misses. On metals the outcome was right for 42 of 43 molecules that react on heating, and 18 of 27 that leave whole, which misses. Another 5 of its slowest cases hadn't ended. No rate was checked for a precursor of Mo, Ru or Hf, on a native oxide, or for any precursor on a layer. The Si₃N₄ slab isn't in its lowest form. The values here count from the slab as it was prepared, unless they say otherwise.", "definitions": "Energies are electronic ones, in eV, with no zero-point term. A binding energy, a top and a reaction energy count from the surface and the molecule apart, and are negative where they lie lower. A reaction's top is its highest saddle, or what stands in for one, and its products may lie higher still. Its barrier is that top above the whole molecule's bound state, as it's given. No barrier was searched between that state and the gas or a path's start, so the desorption barrier is taken as the binding's size. A reaction's values are those of the site where its path was followed, and its product may lie lower at another. A table of the fastest reaction's rates takes each method's own fastest at each temperature. But on a layer each reaction's way in from the gas was followed too, and gives the top where it's the harder step. A layer's loss counts from the intact layer, with any co-reactant apart. It's that of one of the better-held molecules, so a weaker one may go sooner, and the last ones later. A method that has no value for it is given r²SCAN+rVV10's in the fates. Those and the uptakes are a freshly dosed layer's, before any co-reactant. A star marks what is bound to the surface, and ·H a molecule or ligand that has taken up a hydrogen.", "rates": {"about": "Rates are by transition-state theory, from each named method's energies on r²SCAN+rVV10's structures, with a value for each temperature. The spread is the range of the methods' logarithms. rev-vdW-DF2 and optB88-vdW are close kin, so their agreement shows little. Gases are ideal, with their translation, rigid rotation, symmetry number and spin. Calculated vibrations are r²SCAN+rVV10's harmonic ones, of the whole molecule and of the surface's light atoms that it engages. A small imaginary one counts as real, and any under 50 cm⁻¹ is raised to that. Estimated vibrations come from a rule of ours, which turns a gas's rigid motions into soft vibrations and is fitted to calculated ones, so their prefactors are only typical ones. On 919 calculated states, most of them outside that fit, it misses the free energy's thermal part by 12% on average (about 13-fold in a rate at 280 °C), and by far more with bulky ligands, so it's shifted to match a like calculated state where there is one. For a bulky precursor that is bonded or reacting on an insulator's layer, that shift instead comes from fits of ours to how tightly its structure is held, made on about 4,000 calculated states. With each face left out in turn, they miss those states' thermal part by 5% on average (about threefold in a rate at 250 °C). They're less sure in the most crowded states, and at a top that is no saddle. On a conductor's layer the same fits are used, and are less sure, since they were made on insulators. They're corrected there by half of their mean miss on the clean face, for that precursor or else for others. Every site is taken to cover 0.2 nm², to match the calculated one, to ignore its neighbours and to trap each molecule that strikes it while it's empty. Desorption follows from that by detailed balance. “At once” marks a constant over kT/h, about 10¹³ s⁻¹, where this theory fails and no spread is given. A reaction's rate is how fast an unreacted site is converted for good, if that were its only reaction. A product can fall back until its by-product leaves, or until a further step uses it up, which is assumed to take a second. Only the time that a site spends unreacted is counted, so a rate can exceed that step's. A reaction with no barrier, whose product lies below the bound molecule, is taken straight from the gas, with no wait as that molecule, so its rate is an upper limit. A layer's group that leaves as a molecule counts as lost only once it's in the gas. An H atom that splits off an arriving molecule on a metal is assumed not to return. The rate includes the wait for a molecule, so it can't exceed the collisions, and methods that all reach that limit may still differ on the barrier. Tunnelling, other conformers and a weakly bound molecule's free gliding are left out, so the spread isn't the whole error. These are single steps on an ideal face, and not rates of growth.", "celsius": [150, 250, 350], "pressures_Pa": {"precursor": 10, "inhibitor": 100, "co-reactant": 100}}, "surfaces": {"W(110)": {"is": "bare W(110)", "work_function_eV": {"r²SCAN+rVV10": 4.99}}, "Si₃N₄": {"is": "amorphous Si₃N₄ with 4.3 NH₂ and 4.3 NH per nm²", "note": "This is one patch of 1.2 nm² of one glass, whose sites differ from each other and from other patches'. Its top has tetrahedra that share an edge, which may be unusually reactive.", "slab's_band_edges_from_the_vacuum_eV": {"r²SCAN+rVV10": {"highest_filled": -4.53, "lowest_empty": -0.76}, "HSE06-D3(BJ)": {"highest_filled": -5.15, "lowest_empty": -0.75}}}}, "precursor_on_the_clean_surfaces": {"W(110)": {"cell": "1.13 nm², 64 atoms before the gas, 3×3 k-points and 540 eV", "doubts": ["Some of these results are doubtful; see the notes after them."], "whole_molecule": {"held_by": "4 bonds between its Mo and the face's W, 9 bonds between its C and the face's W and 3 bonds between its O and the face's W", "shortest_distances_Å": {"its Mo to the face's W": 2.71, "its C to the face's W": 2.13, "its O to the face's W": 2.07}, "its_most_stretched_bond": "Mo–C, by 55%", "bader_charge_of_the_bound_molecule_e": -2.95, "binding_energy_eV": {"r²SCAN+rVV10": -6.57, "rev-vdW-DF2": -5.75, "optB88-vdW": -5.32, "spread": "1.25 eV (19%)"}, "vibrations": "calculated", "desorption": {"log10_prefactor_per_second_at_250_C": 21.5, "log10_rate_constant_per_second": {"r²SCAN+rVV10": [-58.3, -43.1, -32.7], "rev-vdW-DF2": [-48.5, -35.1, -26.1], "optB88-vdW": [-43.4, -31.0, -22.6], "spread": [14.9, 12.1, 10.1]}}}, "fastest_reaction_by_r²SCAN+rVV10_at_250_C": {"equation": "Mo(cht)(CO)₃ → C₁₀H₇MoO₃* + H*, by C–H scission", "doubts": ["Some of these results are doubtful; see the notes after them."], "sort": "scission of one of its C–H bonds", "lengths_at_its_top_Å": {"C–H, parting": 1.54}, "bader_charge_of_the_gas's_atoms_at_its_end_e": -4.06, "reaction_energy_eV": {"r²SCAN+rVV10": -7.28, "rev-vdW-DF2": -6.3, "optB88-vdW": -5.76, "spread": "1.52 eV (21%)"}, "vibrations": "calculated", "log10_prefactor_per_second_at_250_C": 12.9, "notes_on_the_results": {"doubts": ["Its reaction energy is that of a lower form of the product, to which no way was calculated."]}}, "other_reactions": [{"equation": "Mo(cht)(CO)₃ → Mo(cht)(CO)₂* + CO*", "doubts": ["Some of these results are doubtful; see the notes after them."], "r²SCAN+rVV10": {"reaction_energy_eV": -6.89}, "notes_on_the_results": {"doubts": ["At 250 °C its product mostly falls back.", "Its reaction energy is that of a lower form of the product, to which no way was calculated."]}}], "notes_on_the_results": {"doubts": ["The bound molecule has a bond far longer than in the gas (Mo–C, by 55%), so it's only loosely called whole. Its binding, and the barriers that count from it, are those of a molecule that has already opened or partly come apart."]}}}, "inhibitor_on_the_clean_surfaces": {"W(110)": {"cell": "1.13 nm², 64 atoms before the gas, 3×3 k-points and 510 eV", "whole_molecule": {"held_by": "2 bonds between its S and the face's W", "shortest_distances_Å": {"its S to the face's W": 2.42}, "bader_charge_of_the_bound_molecule_e": -0.22, "binding_energy_eV": {"r²SCAN+rVV10": -2.16, "rev-vdW-DF2": -1.87, "optB88-vdW": -1.83, "spread": "0.33 eV (15%)"}, "vibrations": "calculated", "desorption": {"log10_prefactor_per_second_at_250_C": 18.3, "log10_rate_constant_per_second": {"r²SCAN+rVV10": [-6.5, -1.8, 1.4], "rev-vdW-DF2": [-3.0, 1.1, 3.8], "optB88-vdW": [-2.5, 1.5, 4.2], "spread": [4.0, 3.3, 2.8]}}}, "fastest_reaction_by_r²SCAN+rVV10_at_250_C": {"equation": "BuSH → SBu* + H*, by S–H scission", "doubts": ["Some of these results are doubtful; see the notes after them."], "sort": "scission of its S–H bond", "bader_charge_of_the_gas's_atoms_at_its_end_e": -1.09, "vibrations": "calculated", "notes_on_the_results": {"doubts": ["No barrier was found on the path to its product, so its rate is an upper limit."]}}, "other_reactions": [{"equation": "BuSH → C₄H₉* + S* + H*, in which further bonds part too", "doubts": ["Some of these results are doubtful; see the notes after them."], "notes_on_the_results": {"doubts": ["Bonds other than its own changed too, and the energies include that.", "A path with a saddle 0.62 eV lower was passed over, for its poorer product or its other stages.", "Its reaction energy is that of a lower form of the product, to which no way was calculated."]}}]}, "Si₃N₄": {"cell": "1.16 nm², 105 atoms before the gas, 1×1 k-points and 510 eV", "whole_molecule": {"held_by": "1 hydrogen bond between its H and the face's N and 1 hydrogen bond between its S and the face's H", "shortest_distances_Å": {"its H to the face's N": 2.03, "its S to the face's H": 2.5}, "bader_charge_of_the_bound_molecule_e": -0.04, "binding_energy_eV": {"r²SCAN+rVV10": -0.77, "rev-vdW-DF2": -0.71, "optB88-vdW": -0.87, "HSE06-D3(BJ)": -0.88, "ωB97M-V": -0.77, "spread": "0.17 eV (22%)"}, "vibrations": "calculated", "desorption": {"log10_prefactor_per_second_at_250_C": 17.4, "log10_rate_constant_per_second": {"r²SCAN+rVV10": [9.4, 10.9, 11.9], "rev-vdW-DF2": [10.1, 11.5, 12.4], "optB88-vdW": [8.2, 9.9, 11.1], "HSE06-D3(BJ)": [8.0, 9.8, 11.0], "ωB97M-V": [9.4, 10.9, 11.9], "spread": [2.1, 1.7, 1.4]}}}, "fastest_reaction_by_r²SCAN+rVV10_at_250_C": {"equation": "NH₂* + BuSH → SBu* + NH₃", "sort": "condensation of its S–H with the face's N–H group", "lengths_at_its_top_Å": {"S–H, parting": 2.42, "H–N, forming": 1.02, "Si–S, forming": 2.84}, "reaction_energy_with_the_by_product_in_the_gas_eV": {"r²SCAN+rVV10": -0.19, "rev-vdW-DF2": -0.22, "optB88-vdW": -0.29, "HSE06-D3(BJ)": -0.34, "ωB97M-V": -0.2, "spread": "0.15 eV (79%)"}, "the_same_with_the_product_settled_to_a_lower_form_which_the_rates_do_not_use_eV": {"r²SCAN+rVV10": -0.32, "rev-vdW-DF2": -0.33, "optB88-vdW": -0.42, "HSE06-D3(BJ)": -0.46, "ωB97M-V": -0.36, "spread": "0.14 eV (44%)"}, "desorption_barrier_of_the_by_product_eV": {"r²SCAN+rVV10": 0.54, "rev-vdW-DF2": 0.51, "optB88-vdW": 0.57, "HSE06-D3(BJ)": 0.56, "ωB97M-V": 0.55, "spread": "0.06 eV (11%)"}, "vibrations": "calculated", "log10_prefactor_per_second_at_250_C": 11.6}, "other_reactions": [{"equation": "BuSH → SBu* + H*, by S–H scission, opening one of the face's Si–N bonds", "notes_on_the_results": {"doubts": ["At 250 °C its product mostly falls back."]}}]}}, "inhibitor_layers": {"W(110)": {"form": "a layer of C₄H₉S from BuSH, held by S–W bonds (BuSH → C₄H₉S* + ½ H₂)", "molecules_in_the_cell": 9, "molecules_per_nm2": 6.1, "height_Å": 8.1, "bonds_to_the_face": {"S–W": {"for_each_molecule": 2.9, "mean_Å": 2.48}}, "share_of_the_face_hidden_from_above": 0.99, "widest_opening_from_above_Å": 0.4, "widest_opening_with_one_missing_Å": 3.0, "energy_of_adding_the_first_eV": {"r²SCAN+rVV10": -2.84, "rev-vdW-DF2": -2.58, "optB88-vdW": -2.56, "spread": "0.28 eV (10%)"}, "loss_by_heat": {"equation": "C₄H₉S* → C₄H₉* + S*", "doubts": ["Some of these results are doubtful; see the notes after them."], "vibrations": "calculated and estimated", "notes_on_the_results": {"doubts": ["By r²SCAN+rVV10 at 250 °C its product mostly falls back, so its rate of crossing is an upper limit on its decomposing by this path.", "In C₄H₉S* → C₄H₉* + S* nothing was followed to the gas. Its products were reached by no joined path, and may still lie far above their lowest places. So the molecule may decompose nearly as fast as it crosses that top.", "Its reaction energy is that of a lower form of the product, to which no way was calculated.", "The layer is crowded, in that its weakest molecule gains 0.6 eV less than a lone one in r²SCAN+rVV10. Any one molecule's loss can relieve that, so a fast loss may only thin the layer."]}}, "loss_by_H₂": {"equation": "C₄H₉S* + H₂ → BuSH + H*", "doubts": ["Some of these results are doubtful; see the notes after them."], "note": "In r²SCAN+rVV10 its top is crossed far faster than this, and the rate is set by the escape of what leaves.", "reaction_energy_with_the_by_product_in_the_gas_eV": {"rev-vdW-DF2": 2.11, "optB88-vdW": 2.34}, "vibrations": "calculated", "notes_on_the_results": {"doubts": ["Its path passes through a minimum at -1.21 eV in r²SCAN+rVV10, and its rate includes the wait there, with another state's vibrations standing in for that minimum's.", "Another proposed path, which might be lower, came to nothing in DFT.", "A stretch of its way has no located saddle, and a higher one may lie there.", "This is of H₂'s binding. No bound state of the whole molecule was found.", "The layer is crowded, in that its weakest molecule gains 0.6 eV less than a lone one in r²SCAN+rVV10. Any one molecule's loss can relieve that, so a fast loss may only thin the layer."]}}}, "Si₃N₄": {"height_Å": 4.0, "bonds_to_the_face": {"S–Si": {"for_each_molecule": 1.0, "mean_Å": 2.16}}, "share_of_the_face_hidden_from_above": 0.75, "widest_opening_with_one_missing_Å": 5.9, "face's_protons_left_in_the_cell": {"N–H": 9}, "energy_of_adding_the_first_eV": {"r²SCAN+rVV10": -0.42, "rev-vdW-DF2": -0.42, "optB88-vdW": -0.54, "HSE06-D3(BJ)": -0.61, "ωB97M-V": -0.45, "spread": "0.19 eV (45%)"}, "notes_on_the_results": {"doubts": ["By r²SCAN+rVV10 this form wouldn't be taken up in 100 s at 100 Pa and then stay for a second, between 100 and 300 °C, so the layer may not form."]}}}, "precursor_on_a_full_layer": {"W(110)": {"note": "These take the layer as given, though r²SCAN+rVV10 doesn't show it to stay at 150 or 250 or 350 °C.", "cell": "1.48 nm², with 210 atoms in the slab and its layer, 2×2 k-points and a cutoff of 540 eV", "whole_molecule": {"held_by": "no bond or hydrogen bond, going by distances", "shortest_distances_Å": {"its H to an inhibitor's C": 2.73}, "height_of_its_Mo_above_the_undisturbed_layer's_highest_heavy_atom_Å": 3.9, "bader_charge_of_the_bound_molecule_e": -0.13, "binding_energy_eV": {"r²SCAN+rVV10": -0.45, "rev-vdW-DF2": -0.39, "optB88-vdW": -0.57, "spread": "0.18 eV (40%)"}, "vibrations": "estimated", "desorption": {"log10_rate_constant_per_second": {"r²SCAN+rVV10": ["at once", "at once", "at once"], "rev-vdW-DF2": ["at once", "at once", "at once"], "optB88-vdW": [12.4, "at once", "at once"]}}}}, "Si₃N₄": "It wasn't calculated, since this layer isn't shown to stay at any of these temperatures, by any of the methods."}, "precursor_on_a_layer_with_one_molecule_missing": {"Si₃N₄": "It wasn't calculated, since this layer isn't shown to stay at any of these temperatures, by any of the methods."}, "comparison": {"about": "These are calculated steps on ideal slabs, and no forecast of whether or where a film grows, even where the methods agree. A rule that we built on such steps called 22 of 50 published cases of selective deposition rightly (44%), where always saying “no selectivity” gets 25. What follows comes from the same states as the rates above. The precursor's uptake is how often an empty site gains it for at least a second. Where the bound molecule stays that long, every collision is assumed to count, less any that a calculated saddle before that state turns back. Otherwise it's the collisions times the chance of its likeliest reaction that leaves its central atom there. It has a range where a product can fall back or carry that atom off, or where the whole molecule, if it ignored its neighbours, would fill most sites but leaves within a second, as the further step that uses that state up takes a second or no time. Where r²SCAN+rVV10 has a by-product leave within that second, its calculated exit is the further step, and gives no range. By our own criterion the inhibitor stays where a lone molecule takes the layer's form within 100 s at 100 Pa, and then can't return to the gas within a second. A form that loses an H to a metal, or an acidic one to a bare metallic nitride's N or a metal's adsorbed O (whose hop to the metal is assumed), stays instead unless it's over 0.2 eV uphill in free energy, with that H adsorbed or gone as H₂ at 0.1 Pa, and always where we lack the H's energy. The layer is then taken to be complete, unless heat removes one of its molecules, or takes one over the top of a scission on a metal (other than a β hydrogen's), within a second, which may only thin it, and the precursor then has no rate. Nor has it where a form that wouldn't last crosses such a top, or loses one of two fragments other than H, sooner than it returns to the gas. Otherwise, where no form stays the surface is taken to be clean, though a few molecules may still break there, and where only another form does, whose layer wasn't calculated, the precursor has no rate. A layer is full by our own cut-off on what a further molecule gains, and a missing molecule's site is as it was before the inhibitor came. Further bonds, cross-links and reactions of a molecule's leftover ligands are left out, and only a few sorts of loss were searched. A form that has given off a by-product is assumed not to return, though on a hydroxylated oxide it might, by taking a neighbouring OH's proton.", "the_inhibitor's_fate": {"W(110)": {"r²SCAN+rVV10": ["thins or decomposes", "thins or decomposes", "thins or decomposes"], "rev-vdW-DF2": ["thins or decomposes", "thins or decomposes", "thins or decomposes"], "optB88-vdW": ["thins or decomposes", "thins or decomposes", "thins or decomposes"]}, "Si₃N₄": {"r²SCAN+rVV10": ["reacts too slowly to stay", "reacts too slowly to stay", "reacts too slowly to stay"], "rev-vdW-DF2": ["reacts too slowly to stay", "reacts too slowly to stay", "reacts too slowly to stay"], "optB88-vdW": ["reacts too slowly to stay", "reacts too slowly to stay", "reacts too slowly to stay"], "HSE06-D3(BJ)": ["reacts too slowly to stay", "reacts too slowly to stay", "reacts too slowly to stay"], "ωB97M-V": ["reacts too slowly to stay", "reacts too slowly to stay", "reacts too slowly to stay"]}}, "log10_of_the_precursor's_uptake_on_W(110)_over_that_on_Si₃N₄": {"without the inhibitor": {"r²SCAN+rVV10": ["6.9 to 13.5", "6.8 to 12.0", "6.7 to 11.0"], "rev-vdW-DF2": ["7.5 to 15.4", "7.3 to 13.5", "7.2 to 12.2"], "optB88-vdW": ["4.8 to 12.3", "5.1 to 11.0", "5.3 to 10.1"], "spread": [3.1, 2.5, 2.1]}}, "at_250_C": {"without the inhibitor": "By r²SCAN+rVV10, on W(110) the precursor binds by 6.6 eV and stays, and is assumed to be taken up at every collision, which is an upper limit, as any barrier on its way in is left out. On W(110) its bound state already has a bond far longer than in the gas, and so is partly reacted. On Si₃N₄ the precursor is taken up by reacting (Mo(cht)(CO)₃ → Mo(cht)(CO)₂* + CO), at about 10^-8 s⁻¹, or at very roughly 10^-3 s⁻¹ if the product of another path (N–H* + Mo(cht)(CO)₃ → N–Mo(CO)₃(cht·H)*), which can fall back, is used up at once. Its calculated uptake is at least tenfold faster on W(110) by all 3 methods."}}, "run_times": {"about": "Measured hours of all the calculations that this pair draws on, most of which other records share. A card is a GPU.", "programs": ["dft", "dft", "PET-MAD-S 1.6.0", "simple-dftd3 1.7"], "r²SCAN+rVV10": {"core_hours": 1991.12, "card_hours": 0.48}, "rev-vdW-DF2": {"core_hours": 279.16}, "optB88-vdW": {"core_hours": 256.66}, "HSE06-D3(BJ)": {"core_hours": 2.22, "card_hours": 0.12}, "ωB97M-V": {"core_hours": 11.85, "card_hours": 0.23}, "searches, and other runs": {"core_hours": 767.24, "card_hours": 0.3}}}